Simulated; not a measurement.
{"formula": "Ba4SbAs2", "space_group": "I-42d", "property": "orbital make-up of the electronic states", "method": {"name": "r²SCAN+rVV10, with Löwdin's projections of the states", "program": "our DFT code", "known_error": "In our tests on 61 crystals, our DFT code and VASP agreed within 0.05 eV on a centre and 1 point on a share nine times in ten, but another choice of orbitals often changes a share by 10 to 60% of itself, and typically moves a centre by 0.1 eV, or by 0.3 for an early metal's d and 0.7 for a metal's p."}, "notes": ["Our DFT code projects the states on free atoms' orbitals, made orthogonal by Löwdin's method, and our own script averages over energy, so counts and shares are approximate.", "A shell's centre is the mean energy of the middle 80% of its filled states, over all its element's atoms, and its marks are the means around their 10% and 90% points. Its count includes its share of the bonds, so a formally empty shell has one too.", "Energies are from the Fermi level, and states are counted down to −17 eV. A shell may have gaps between its marks, so its centre is a mean and needn't be a level. Weight in a distant band can pull a mark far out, and the centre too.", "Densities of states are of both spins, and are converged to about 5%, except beside narrow peaks and in dips. Those at the Fermi level are averaged over about 0.1 eV, so beside a steep edge they take in its tail.", "The rest of the states lies in shells that aren't named, such as most elements' outer s, or in no orbital, as between the atoms. Most metals' empty p shells aren't projected on, so their neighbours' counts and shares take in part of that weight.", "The empty d shell of Ba is projected on for the shares, and not for the counts.", "The d shell of Ba is wide enough to take in part of the neighbours' states, so its weight at the Fermi level can be too high.", "These states are calculated without spin–orbit coupling, which would split Ba 5p and Sb 5p."], "values": {"filled_shells": {"Ba 5p": {"electrons_per_atom": 6.0, "centre_eV": -12.98, "lower_mark_eV": -13.4, "upper_mark_eV": -12.6}, "Sb 5s": {"electrons_per_atom": 1.8, "centre_eV": -7.67, "lower_mark_eV": -8.2, "upper_mark_eV": -7.6}, "Sb 5p": {"electrons_per_atom": 4.8, "centre_eV": -0.81, "lower_mark_eV": -1.7, "upper_mark_eV": -0.1}, "As 4s": {"electrons_per_atom": 1.8, "centre_eV": -8.77, "lower_mark_eV": -9.5, "upper_mark_eV": -8.7}, "As 4p": {"electrons_per_atom": 4.8, "centre_eV": -0.73, "lower_mark_eV": -1.6, "upper_mark_eV": -0.2}}, "states_at_the_fermi_level_per_eV_per_atom": 1.14, "mean_states_per_eV_per_atom_in_ranges_from_the_fermi_level": {"−1.5 to 0 eV": 1.4, "−0.3 to 0 eV": 1.4, "0 to 0.3 eV": 0.48, "0 to 1.5 eV": 0.098}, "shares_at_the_fermi_level_percent": {"As 4p": 48, "Sb 5p": 30, "Ba 5d": 18, "the rest": 4}, "states_at_the_fermi_level_per_eV_per_atom_of_its_element": {"Ba 5d": 0.36, "Sb 5s": 0.012, "Sb 5p": 2.37, "As 4s": 0.009, "As 4p": 1.91}}, "structure": {"cell": {"a": 10.119, "c": 10.055}, "sites": [["Ba", "16e", 0.0737, 0.1737, 0.3102], ["Sb", "4a", 0, 0, 0], ["As", "8d", 0.3737, 0.25, 0.125]], "relaxed_in": "r²SCAN+rVV10", "starting_structure": "a calculated one from the Alexandria database"}, "ground_state": {"method": "r²SCAN+rVV10", "program": "our DFT code", "energy_above_hull_meV_per_atom": 53, "magnetic_order": "none"}, "notes_on_the_results": {"notes": ["Within 1.5 eV of the Fermi level the density of states, per eV and atom and averaged over about 0.1 eV, is highest (2.04) at −0.80 eV. It stays above half of that from −1.03 to +0.03 eV. Unaveraged, it is under 0.002, as in a gap or a very light band, from about +0.44 to +1.69 eV."]}, "run_times": {"this_property": ["Our DFT code, r²SCAN+rVV10 single point with density of states, 2 runs (14 atoms, 5×5×5 k-mesh, 9×9×9 k-mesh for the density of states): 62 to 76 s each on 16 vCPUs (AMD EPYC).", "Of these, the runs added for the analysis of the shells (methods run: r²SCAN+rVV10) used 17 vCPU-minutes.", "Of these, the runs added for the analysis of the Fermi level (methods run: r²SCAN+rVV10) used 20 vCPU-minutes.", "A calculation may also rest on runs that weren't added for it."]}}